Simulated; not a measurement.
{"formula": "Cu7Si", "space_group": "Fm-3m", "property": "relaxed structure and formation energy", "method": {"name": "r²SCAN", "program": "dft", "known_error": "On alloys and other crystals with few anions or none in our tests, it missed measured formation enthalpies by 0.05 eV per atom and volumes by 1.5% on average. Its competing phases and elements may have used one too. Put on one zero, their energies agreed within 0.13 meV per atom in nine of ten, but about one magnetic run in fifty ended in another state."}, "notes": ["A learned potential took the relaxation's first steps, and DFT finished it. No distortion of lower symmetry was looked for, except any that an order of spins or orbitals brings, so the crystal may be unstable against one.", "The hull is built from a list of measured and predicted phases of these elements, in the same method. Most of those were relaxed by a learned potential and then loosely by DFT, which in a few left the potential's cell as it was.", "In our tests the cohesive energies of 22 transition metals missed by 0.4 eV per atom on average, and a compound carries its elements' errors in proportion.", "The states at the Fermi level are averaged over about 0.1 eV.", "A label such as Cu1 counts that element's sites, in the structure's order.", "The formation energy is relative to fcc Cu and diamond Si.", "Our list of phases has no other structure of this formula, so none was compared."], "values": {"formation_energy_eV_per_atom": -0.039, "energy_above_hull_meV_per_atom": 12, "cohesive_energy_eV_per_atom": 4.03, "band_gap_eV": 0.0, "states_at_fermi_level_per_eV_per_atom": 0.23, "unenhanced_sommerfeld_coefficient_mJ_per_K2_per_mol_of_atoms": 0.54, "density_g_per_cm3": 8.53, "volume_Å3_per_atom": 11.5, "magnetic_order": "none", "dimensions_of_bonding": 3, "is_polar": false, "nearest_neighbours_Å": {"Cu–Cu": 2.53, "Cu–Si": 2.53}, "neighbours": {"Cu1": "12 Cu at 2.53 Å [cuboctahedron]", "Cu2": "10 Cu at 2.53 Å and 2 Si at 2.53 Å [cuboctahedron]", "Si": "12 Cu at 2.53 Å [cuboctahedron]"}, "lowest_mixture_of_other_formulas": [{"formula": "Cu4Si", "space_group": "P2_13", "share_of_atoms": 0.625, "formation_energy_eV_per_atom": -0.081, "structure_is_from": "our own calculations"}, {"formula": "Cu", "share_of_atoms": 0.375}], "energy_above_that_mixture_meV_per_atom": 12}, "structure": {"cell": {"a": 7.167}, "sites": [["Cu", "4a", 0, 0, 0], ["Cu", "24d", 0, 0.25, 0.25], ["Si", "4b", 0.5, 0.5, 0.5]], "relaxed_in": "r²SCAN", "before_relaxation": {"source": "a calculated one from the Alexandria database", "space_group": "Fm-3m", "cell": {"a": 7.262}, "sites": [["Cu", "4a", 0, 0, 0], ["Cu", "24d", 0, 0.25, 0.25], ["Si", "4b", 0.5, 0.5, 0.5]]}}, "notes_on_the_results": {"notes": ["The relaxed crystal is itself among the listed phases, one from Alexandria.", "No lower state came from starting with parallel spins."]}, "run_times": {"relaxation_and_ground_state": ["The learned potential PET-MAD, first guess at the structure, which DFT may not use (8 atoms): 8 s on 4 vCPUs (AMD EPYC).", "r²SCAN single point, 5 runs (8 atoms): from 4 s (7×7×7 k-mesh, spin-polarised, light settings) to 5 s (1,024 k-points) on 4 vCPUs (AMD EPYC), summing to 22 s.", "r²SCAN relaxation (8 atoms, 432 k-points, 5 steps): 6 s on 4 vCPUs (AMD EPYC).", "r²SCAN single point with band energies (8 atoms, 8×8×8 k-mesh, bands at 96 k-points): 9 s on 4 vCPUs (AMD EPYC).", "Together these used 3.0 vCPU-minutes."]}}